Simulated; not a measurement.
{"formula": "ZnGa4Al4", "space_group": "I4/mmm", "property": "Bader charges", "method": {"name": "r²SCAN, with Bader's analysis of the density", "program": "our DFT code", "known_error": "In our tests on over 100 crystals, our DFT code's and VASP's mean charges of an element differed by 0.01 e in the median, and by about 0.3 e at most, in perchlorates, where our DFT code's match a calculation with all the electrons."}, "notes": ["A Bader charge is not an oxidation state: in a salt it's usually smaller, and in an alloy it also counts how the atoms share the space.", "Our own script averages the atoms' charges, and gives any maximum of the density on a bond between two like atoms of a non-metal or metalloid to those atoms.", "Electrons between the atoms, as in an electride, count as an atom's unless the density has a maximum there."], "structure": {"cell": {"a": 8.635, "c": 3.973}, "sites": [["Zn", "2a", 0, 0, 0], ["Ga", "8i", 0.3248, 0, 0], ["Al", "8h", 0.3351, 0.3351, 0]], "relaxed_in": "r²SCAN", "starting_structure": "a calculated one from the Alexandria database"}, "values": {"mean_charges_e": {"Zn": -0.29, "Ga": -0.43, "Al": 0.5}, "mean_basin_volumes_Å3": {"Zn": 16.1, "Ga": 18.8, "Al": 14.2}}, "ground_state": {"method": "r²SCAN", "program": "our DFT code", "energy_above_hull_meV_per_atom": 96, "magnetic_order": "none"}, "run_times": {"this_property": ["Our DFT code, r²SCAN single point with Bader charges (9 atoms, 648 k-points): 33 s on 4 vCPUs (Intel Xeon)."]}}